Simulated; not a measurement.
{"material": "amorphous SiO₂/largely crystalline HfO₂ with an oxide layer of 75% Nb and 25% Sr", "family": "dipole layers between amorphous silica and largely crystalline hafnia", "design": {"dopant": "Sr", "codopant": "Nb", "share": 75}, "added_cations_1e14_per_cm2": {"Nb": 5.44, "Sr": 1.81}, "method": "Learned potentials made this structure. NEP89 quenched the two films, and PET-MAD relaxed them, and then, with every mass set to 25 u, melted the middle of the stack at 5000 K, held it at 3200 K for 4.5 ps, cooled it to 1400 K in 9 ps and then to 100 K, and relaxed it. r²SCAN at 500 eV (PAW, Γ point, dipole correction) then relaxed it for up to 12 steps, towards 0.12 eV/Å. Atoms tagged 0 stayed where the potentials put them, and those tagged 2 moved as one body. The undoped stacks' and crystalline oxides' values were calculated beforehand in the DFT code, with the same PAW files. A threshold shift is the vacuum step of a blank, which is the same stack with a layer of HfO₂, less this stack's.", "check_against_measurements": "This method missed its check: for six elements, differences between mean shifts were 0.32 V off, where 0.25 was allowed and predicting no change gives 0.44. That supports a large change's direction, and not its size. The other quantities are unchecked. No measured shift was compared for Nb. Measured with Sr alone, in other stacks: the most negative of five caps of unknown dose (Kirsch et al., Applied Physics Letters, 2008), whose shifts were 0.25 to 0.6 V in size (Sivasubramani et al., VLSI Symposium 2007).", "limits": "There is no silicon channel, gate metal or fixed charge, and the layer was put at the interface by hand. The potentials have no explicit long-range electrostatics. PET-MAD's energies favour large dipoles more than r²SCAN's do, so it probably exaggerates differences between layers. The slab's free faces can set its gap. The melt's height is fixed by an assumed volume for each oxide, which the added thickness mostly repeats.", "note": "This is one small glass. Its step scatters from glass to glass by 0.6 to 1.2 V, depending on the layer, so only the mean of many is a prediction. A state's shares are as the DFT code divides it among the atoms, and another division would give other shares.", "zero_of_the_shifts": "The blank only adds HfO₂ to HfO₂, which should shift nothing, yet its vacuum step lies 0.26 ± 0.05 V from that of the stack with no layer, for an unknown cause. So the zero of these shifts is unsure by about that much, and those from the blank were mostly more negative than the measured ones.", "threshold_shift_of_all_cells_V": {"mean": -0.516, "standard_error": 0.071, "cells": 128, "mean_from_the_stack_with_no_layer": -0.252}, "r2SCAN": {"vacuum_step_hafnia_less_silica_eV": -1.423, "slab_gap_eV": 3.443, "highest_filled_state_shares": {"O": 0.95, "Si": 0.02, "Hf": 0.02, "Nb": 0.01, "Sr": 0.01}, "lowest_empty_state_shares": {"O": 0.32, "Si": 0.0, "Hf": 0.06, "Nb": 0.62, "Sr": 0.0}, "threshold_shift_V": -0.203, "largest_force_left_eV_per_angstrom": 0.182, "dopants": {"Nb": {"effective_coordination_number": 4.37, "oxygen_bond_angstrom": 1.904, "share_of_its_oxygens_on_Si": 0.33, "share_of_its_oxygens_on_Hf": 0.48}, "Sr": {"effective_coordination_number": 5.78, "oxygen_bond_angstrom": 2.594, "share_of_its_oxygens_on_Si": 0.33, "share_of_its_oxygens_on_Hf": 0.5}}, "Si_O_Si_bridges": 42, "oxygens_on_one_Si": 12, "O_O_bonds": 0}, "structure_from_the_learned_potentials": {"cell_angstrom": [10.5, 10.5, 30.0], "elements": "O Si O O O O O O O O O O O Si Si Si O O Si Si O O O O Si Si O Si Si O Si O Si O O O O Si O Si Si O O O Si O O O O O Si O O O O O O O Si O Si O Si O O Si Si Si Si O O O O Hf O O O Hf O O O Hf O O Hf O O Hf Hf O O Hf O O O O Hf O O O O Hf Hf O Hf O Hf Hf O Hf O O O Hf O O Hf O O Hf O O O Hf Hf O Hf O O O O Hf Hf O O Hf O O O O O Hf O O Nb O O O O Nb O Sr O O O O O O O O Nb Nb Nb O Sr O O Nb O", "tags": "1001100011101111001100100000111001101100011111010110100111100001110011001211212221112211222111111221212222212112122211212211211122122112211122211111111111111111111111111", "positions_angstrom": [[5.49, 5.076, 13.071], [8.002, 7.991, 6.26], [7.133, 3.147, 7.631], [7.944, 6.515, 9.561], [0.924, 6.055, 10.599], [8.863, 3.274, 5.723], [6.727, 7.056, 5.873], [1.797, 2.548, 8.71], [8.226, 8.239, 12.642], [7.555, 6.121, 14.44], [3.015, 6.8, 13.827], [3.029, 1.208, 6.796], [10.35, 9.879, 12.32], [4.792, 10.35, 12.163], [8.022, 2.071, 13.574], [3.58, 3.146, 15.692], [7.755, 9.486, 5.598], [6.931, 1.698, 5.374], [4.851, 5.104, 11.561], [2.626, 0.946, 13.921], [6.109, 5.636, 8.006], [7.339, 0.576, 7.734], [0.032, 3.673, 10.421], [2.779, 5.827, 8.612], [5.842, 5.8, 6.419], [6.678, 1.872, 8.501], [9.803, 2.257, 8.179], [6.895, 0.259, 6.176], [4.184, 8.704, 9.578], [2.529, 4.394, 15.51], [0.082, 4.917, 11.444], [10.271, 7.116, 8.391], [10.006, 3.238, 6.86], [0.236, 7.446, 12.806], [4.99, 3.653, 10.886], [5.298, 10.439, 6.178], [6.014, 5.933, 10.83], [5.884, 2.367, 11.23], [10.113, 4.796, 7.306], [2.876, 5.554, 7.012], [8.895, 7.682, 9.049], [6.963, 2.012, 10.066], [6.865, 2.669, 12.507], [6.31, 10.152, 12.614], [9.697, 8.45, 11.992], [9.347, 1.715, 12.724], [8.03, 8.326, 7.844], [3.407, 5.717, 11.214], [1.516, 6.285, 6.427], [3.672, 10.339, 13.326], [0.129, 0.93, 12.083], [4.183, 9.732, 8.343], [4.734, 1.297, 11.458], [0.881, 2.665, 6.211], [4.234, 6.1, 6.288], [9.452, 8.446, 10.373], [1.935, 0.389, 15.245], [4.473, 9.292, 11.027], [2.424, 6.382, 10.074], [3.01, 3.944, 6.818], [10.464, 6.344, 6.967], [6.355, 4.455, 5.604], [4.367, 0.51, 7.381], [8.23, 3.538, 14.282], [0.245, 1.159, 10.473], [6.352, 6.47, 9.354], [2.219, 2.569, 7.13], [7.271, 3.165, 6.018], [0.344, 2.408, 9.455], [5.438, 7.772, 9.176], [9.401, 7.14, 5.961], [5.075, 1.674, 8.284], [0.41, 10.0, 20.846], [9.168, 10.174, 24.198], [5.844, 2.324, 18.878], [1.606, 6.75, 18.697], [5.668, 8.71, 22.805], [9.202, 6.013, 20.494], [2.168, 0.933, 22.618], [2.169, 3.458, 22.806], [7.419, 0.967, 24.574], [0.399, 8.539, 19.326], [4.15, 4.81, 20.327], [7.331, 2.183, 20.998], [7.417, 7.592, 23.094], [3.917, 6.218, 24.566], [2.276, 4.15, 18.939], [2.108, 0.234, 17.213], [2.169, 10.175, 24.199], [3.92, 9.026, 24.626], [9.166, 0.928, 22.615], [5.596, 0.922, 20.505], [8.993, 4.563, 19.01], [0.444, 7.272, 20.965], [9.816, 1.137, 16.576], [7.444, 7.359, 20.936], [4.162, 8.841, 19.149], [3.919, 0.968, 24.57], [2.169, 8.708, 22.807], [7.486, 10.154, 20.695], [5.669, 6.184, 22.613], [4.326, 3.848, 18.411], [3.918, 2.343, 23.099], [9.168, 3.453, 22.81], [5.668, 4.927, 24.195], [7.415, 3.778, 24.625], [3.917, 7.594, 23.096], [7.482, 8.79, 19.194], [7.417, 9.026, 24.621], [2.257, 5.752, 20.428], [3.853, 2.03, 20.889], [0.42, 3.775, 24.625], [7.404, 4.798, 20.917], [5.669, 10.176, 24.198], [9.17, 8.705, 22.807], [0.416, 6.216, 24.575], [0.311, 3.268, 19.145], [4.015, 10.068, 20.739], [9.172, 6.177, 22.614], [2.155, 0.656, 20.556], [2.163, 6.182, 22.616], [3.919, 3.777, 24.624], [0.436, 4.765, 20.58], [9.246, 0.699, 20.537], [0.418, 7.588, 23.1], [0.632, 9.202, 17.229], [5.719, 6.115, 20.415], [0.426, 4.213, 17.31], [0.419, 9.024, 24.626], [7.418, 6.219, 24.566], [6.166, 4.81, 18.74], [2.168, 4.926, 24.198], [7.417, 2.34, 23.1], [3.842, 7.299, 20.752], [2.2, 9.524, 19.176], [0.419, 2.34, 23.099], [5.668, 3.46, 22.804], [9.111, 9.282, 14.954], [3.315, 2.178, 17.026], [0.434, 2.086, 20.979], [5.671, 0.934, 22.617], [9.168, 4.925, 24.198], [0.416, 0.965, 24.57], [9.137, 7.395, 19.01], [1.772, 5.432, 17.148], [1.479, 1.472, 18.771], [3.56, 2.238, 14.337], [1.515, 1.356, 12.801], [5.78, 7.536, 18.934], [9.413, 9.951, 16.713], [3.801, 9.716, 17.27], [5.77, 0.657, 16.706], [8.982, 2.151, 19.112], [5.742, 10.098, 18.95], [2.762, 7.952, 9.856], [6.16, 8.596, 14.939], [7.588, 9.534, 17.243], [7.47, 0.911, 14.543], [9.018, 5.204, 11.935], [0.909, 4.75, 12.851], [7.467, 3.502, 19.517], [7.547, 4.945, 13.187], [7.436, 9.368, 13.995], [9.354, 9.891, 18.928], [5.055, 6.247, 15.386], [3.719, 5.609, 17.487], [0.966, 6.532, 15.758], [1.334, 6.326, 13.909], [5.019, 3.72, 16.189]]}, "structure_after_r2SCAN": {"cell_angstrom": [10.5, 10.5, 30.0], "elements": "O Si O O O O O O O O O O O Si Si Si O O Si Si O O O O Si Si O Si Si O Si O Si O O O O Si O Si Si O O O Si O O O O O Si O O O O O O O Si O Si O Si O O Si Si Si Si O O O O Hf O O O Hf O O O Hf O O Hf O O Hf Hf O O Hf O O O O Hf O O O O Hf Hf O Hf O Hf Hf O Hf O O O Hf O O Hf O O Hf O O O Hf Hf O Hf O O O O Hf Hf O O Hf O O O O O Hf O O Nb O O O O Nb O Sr O O O O O O O O Nb Nb Nb O Sr O O Nb O", "tags": "1001100011101111001100100000111001101100011111010110100111100001110011001211212221112211222111111221212222212112122211212211211122122112211122211111111111111111111111111", "positions_angstrom": [[5.434, 5.205, 13.067], [8.002, 7.991, 6.26], [7.133, 3.147, 7.631], [7.921, 6.546, 9.573], [0.907, 6.054, 10.528], [8.863, 3.274, 5.723], [6.727, 7.056, 5.873], [1.797, 2.548, 8.71], [8.138, 8.38, 12.595], [7.664, 6.189, 14.31], [2.959, 6.993, 13.668], [3.029, 1.208, 6.796], [10.325, 9.915, 12.329], [4.557, 10.407, 12.147], [7.868, 2.1, 13.488], [3.075, 3.628, 15.549], [7.755, 9.486, 5.598], [6.931, 1.698, 5.374], [4.785, 5.122, 11.573], [2.304, 1.266, 13.785], [6.109, 5.636, 8.006], [7.339, 0.576, 7.734], [0.059, 3.642, 10.432], [2.779, 5.827, 8.612], [5.842, 5.8, 6.419], [6.678, 1.872, 8.501], [9.803, 2.257, 8.179], [6.895, 0.259, 6.176], [4.114, 8.713, 9.606], [2.055, 4.894, 15.262], [0.075, 4.935, 11.406], [10.271, 7.116, 8.391], [10.006, 3.238, 6.86], [0.141, 7.431, 12.718], [4.699, 3.608, 11.041], [5.298, 10.439, 6.178], [6.09, 5.659, 10.774], [5.715, 2.371, 11.185], [10.113, 4.796, 7.306], [2.876, 5.554, 7.012], [8.895, 7.682, 9.049], [6.882, 2.157, 10.062], [6.593, 2.58, 12.54], [5.994, 10.236, 12.831], [9.648, 8.494, 11.979], [9.085, 1.672, 12.516], [8.03, 8.326, 7.844], [3.45, 5.904, 11.164], [1.516, 6.285, 6.427], [3.407, 10.68, 13.251], [-0.058, 0.963, 11.959], [4.183, 9.732, 8.343], [4.678, 1.171, 11.161], [0.881, 2.665, 6.211], [4.234, 6.1, 6.288], [9.42, 8.484, 10.355], [1.523, 0.729, 15.052], [4.28, 9.206, 11.132], [2.389, 6.443, 10.035], [3.01, 3.944, 6.818], [10.464, 6.344, 6.967], [6.355, 4.455, 5.604], [4.367, 0.51, 7.381], [8.146, 3.576, 14.131], [0.106, 1.091, 10.349], [6.334, 6.428, 9.38], [2.219, 2.569, 7.13], [7.271, 3.165, 6.018], [0.337, 2.4, 9.441], [5.371, 7.714, 9.342], [9.401, 7.14, 5.961], [5.075, 1.674, 8.284], [-0.255, 10.81, 20.676], [8.513, 11.045, 23.992], [5.291, 2.989, 18.688], [1.105, 7.499, 18.526], [5.013, 9.582, 22.599], [8.524, 6.805, 20.295], [1.513, 1.804, 22.412], [1.514, 4.33, 22.6], [6.763, 1.839, 24.368], [-0.247, 9.332, 19.162], [3.46, 5.63, 20.317], [6.712, 3.01, 20.809], [6.762, 8.463, 22.889], [3.261, 7.089, 24.36], [1.577, 4.87, 18.987], [1.347, 0.963, 17.002], [1.513, 11.047, 23.994], [3.264, 9.897, 24.42], [8.511, 1.799, 22.409], [5.012, 1.651, 20.283], [8.302, 5.366, 18.764], [-0.189, 8.067, 20.773], [9.773, 1.66, 16.33], [6.761, 8.199, 20.726], [3.495, 9.636, 18.952], [3.263, 1.839, 24.364], [1.513, 9.58, 22.601], [6.849, 10.966, 20.479], [5.014, 7.056, 22.407], [3.586, 4.335, 18.672], [3.263, 3.214, 22.893], [8.513, 4.325, 22.604], [5.013, 5.798, 23.989], [6.76, 4.649, 24.419], [3.261, 8.465, 22.89], [6.83, 9.567, 18.971], [6.762, 9.897, 24.415], [1.554, 6.543, 20.317], [3.234, 2.937, 20.392], [-0.236, 4.646, 24.419], [6.766, 5.625, 20.725], [5.014, 11.048, 23.992], [8.514, 9.576, 22.601], [-0.24, 7.087, 24.369], [-0.373, 4.067, 18.945], [3.365, 10.932, 20.537], [8.516, 7.049, 22.408], [1.477, 1.467, 20.333], [1.507, 7.053, 22.41], [3.264, 4.648, 24.418], [-0.304, 5.583, 20.407], [8.613, 1.511, 20.327], [-0.238, 8.46, 22.894], [-0.017, 9.792, 17.122], [5.046, 6.924, 20.233], [-0.096, 4.93, 17.113], [-0.236, 9.896, 24.42], [6.762, 7.09, 24.36], [5.393, 5.474, 18.663], [1.512, 5.797, 23.992], [6.762, 3.212, 22.894], [3.197, 8.13, 20.585], [1.532, 10.337, 19.02], [-0.237, 3.211, 22.893], [5.013, 4.331, 22.598], [8.867, 9.394, 15.058], [2.62, 2.808, 16.912], [-0.242, 2.914, 20.79], [5.016, 1.805, 22.412], [8.513, 5.796, 23.992], [-0.239, 1.837, 24.364], [8.492, 8.182, 18.821], [1.3, 6.125, 17.062], [0.749, 2.253, 18.603], [3.123, 2.604, 14.261], [1.27, 1.619, 12.593], [5.113, 8.286, 18.713], [8.847, 10.626, 16.508], [3.132, 10.438, 17.132], [5.106, 1.393, 16.472], [8.314, 2.921, 18.869], [5.118, 10.828, 18.747], [2.645, 8.016, 9.725], [6.093, 8.413, 14.902], [6.984, 10.319, 17.01], [7.467, 0.982, 14.589], [9.002, 5.213, 11.837], [0.917, 4.793, 12.782], [6.821, 4.289, 19.326], [7.506, 5.029, 13.071], [7.268, 9.355, 14.001], [8.718, 10.681, 18.711], [4.853, 6.361, 15.317], [3.168, 5.92, 17.353], [0.833, 7.157, 15.57], [1.335, 6.382, 13.862], [4.594, 4.008, 15.916]]}, "run_times": ["melt and quench of 2 cells with the learned potential PET-MAD, 64 runs (169 atoms): 2,205 to 4,944 s each on 4 vCPUs (AMD EPYC, Intel Xeon).", "r²SCAN relaxation, 128 runs (169 atoms): 111 to 1,099 s each on 16 vCPUs (AMD EPYC, Intel Xeon).", "HSE06 single point, 4 runs (169 atoms): 455 to 618 s each on 16 vCPUs (AMD EPYC)."]}